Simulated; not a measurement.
{"formula": "InF3", "space_group": "R-3c", "property": "the cohesive energy, and the share of it that comes from correlation", "method": {"name": "AFQMC on cohesion, starting from the crystal as relaxed in r²SCAN", "program": "Our DFT code; VASP 6.6.1", "as_run": ["Our DFT code calculated the energy by auxiliary-field quantum Monte Carlo (AFQMC) for the structure that r²SCAN relaxed, in a supercell of 8 atoms at one k-point, with a basis made from PBEsol's orbitals. VASP carried it to the infinite crystal by the random-phase approximation (RPA) on Hartree–Fock orbitals."], "by_quantity": ["cohesive energy: AFQMC"], "in_general": "Auxiliary-field quantum Monte Carlo (AFQMC), without a constraint, in a supercell of up to 168 electrons, carried to the infinite crystal by Hartree–Fock and the random-phase approximation (RPA). It leaves out vibrations and spin–orbit coupling. Our DFT code does the random walk, with harder atomic datasets than a ground state's, at their own cutoff. VASP gives Hartree–Fock and the RPA. Our own scripts choose the supercells, extrapolate in the basis and the k-mesh, and add the parts.", "caveats": ["The error is judged from tests against measurements, the walk's noise and the supercell's shape."]}, "notes": ["Our DFT code calculated the energy by auxiliary-field quantum Monte Carlo (AFQMC) for the structure that r²SCAN relaxed, in a supercell of 8 atoms at one k-point, with a basis made from PBEsol's orbitals. VASP carried it to the infinite crystal by the random-phase approximation (RPA) on Hartree–Fock orbitals.", "All of these leave out spin–orbit coupling, which lowers a free atom of In. That would make a measured cohesive energy lower by up to 0.05 eV per atom, which the error doesn't include.", "The error is judged from tests against measurements, the walk's noise and the supercell's shape. Much of it cancels between two forms of one formula, whose corrections have differed by about 0.02 eV per atom in our runs. The walk had 221 orbitals, and was carried to a complete basis by walking with more for each electron in the same cell. The last part of that way is by a rule that we fitted on smaller crystals and free atoms. It adds 0.56 eV per atom to the crystal's energy, which the free atoms' calculated part largely cancels."], "caution": "Some of these results are doubtful; see the notes after them.", "values": {"cohesive_energy_by_AFQMC_in_eV_per_atom": 4.04, "correction_by_AFQMC_to_the_cohesive_energy_in_eV_per_atom": -0.02, "share_of_the_cohesive_energy_that_comes_from_correlation_in_%": 30}, "structure": {"cell": {"a": 5.296, "c": 14.602}, "sites": [["In", "6b", 0, 0, 0], ["F", "18e", 0.3671, 0, 0.25]], "relaxed_in": "r²SCAN", "starting_structure": "a measured one from the Crystallography Open Database"}, "notes_on_the_results": {"notes": ["Cohesive energy by AFQMC: 4.04 ± 0.11 eV per atom, from free atoms that are calculated in the same way, without zero-point motion.", "r²SCAN itself gives 4.06 eV per atom, so the correction by AFQMC is −0.02 ± 0.11.", "That correction is no more than its error, so it doesn't settle whether the two methods disagree.", "On the same structure, Hartree–Fock gives 2.83 eV per atom, and with the RPA's correlation on its orbitals it gives 3.78. The walk adds 0.26 to that, since the RPA overstates the free atoms' correlation more than the crystal's. So correlation gives 30 ± 2% of the cohesive energy."], "on_the_method": {"uncertainty_of_the_calculation": {"cohesive energy": "0.11 eV per atom"}}}, "run_times": {"this_calculation": ["Our DFT code, PBEsol ground state (8 atoms, 3×3×3 k-mesh): 2 s on 4 vCPUs (AMD EPYC).", "Our DFT code, free-projection AFQMC energy with its PBEsol orbitals, 2 runs (8 atoms, 1 k-point, 68 correlated electrons): 12 min (221 orbitals, statistical error of 0.8 meV per atom) and 45 min (408 orbitals, statistical error of 1.1 meV per atom) on 32 vCPUs."]}}